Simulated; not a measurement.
{"formula": "K3AuSn4", "space_group": "Pmmn", "property": "relaxed structure and formation energy", "method": {"name": "r²SCAN", "program": "dft", "known_error": "On alloys and other crystals with few anions or none in our tests, it missed measured formation enthalpies by 0.05 eV per atom and volumes by 1.5% on average. Its competing phases and elements may have used one too. Put on one zero, their energies agreed within 0.13 meV per atom in nine of ten, but about one magnetic run in fifty ended in another state."}, "notes": ["A learned potential took the relaxation's first steps, and DFT finished it. No distortion of lower symmetry was looked for, except any that an order of spins or orbitals brings, so the crystal may be unstable against one.", "The values with spin–orbit coupling rest on a further run, with no atom moved. All the others leave it out.", "The hull is built from a list of measured and predicted phases of these elements, in the same method. Most of those were relaxed by a learned potential and then loosely by DFT, which in a few left the potential's cell as it was.", "In our tests the cohesive energies of 22 transition metals missed by 0.4 eV per atom on average, and a compound carries its elements' errors in proportion.", "A label such as K1 counts that element's sites, in the structure's order.", "The formation energy is relative to bcc K, fcc Au and grey Sn.", "Our list of phases has no other structure of this formula, so none was compared.", "In an intermetallic compound, boride, carbide or silicide of a transition metal, the gap in r²SCAN can be too wide as well as too narrow."], "caution": "Some of these results are doubtful; see the notes after them.", "structure": {"origin_choice": 2, "cell": {"a": 6.995, "b": 12.625, "c": 6.582}, "sites": [["K", "2a", 0.25, 0.25, 0.0616], ["K", "4e", 0.25, 0.005, 0.6698], ["Au", "2b", 0.25, 0.75, 0.8142], ["Sn", "4e", 0.25, 0.6268, 0.1665], ["Sn", "4f", 0.5257, 0.25, 0.5391]], "relaxed_in": "r²SCAN", "before_relaxation": {"source": "a calculated one from the Materials Project", "space_group": "Pmmn", "origin_choice": 2, "cell": {"a": 7.051, "b": 12.552, "c": 6.585}, "sites": [["K", "2a", 0.25, 0.25, 0.0592], ["K", "4e", 0.25, 0.0056, 0.6694], ["Au", "2b", 0.25, 0.75, 0.8164], ["Sn", "4e", 0.25, 0.6258, 0.1687], ["Sn", "4f", 0.5279, 0.25, 0.5372]]}}, "values": {"formation_energy_eV_per_atom": -0.387, "energy_above_hull_meV_per_atom": 0, "cohesive_energy_eV_per_atom": 2.76, "band_gap_eV": 0.62, "gap_is_direct": false, "least_direct_gap_eV": 0.75, "density_g_per_cm3": 4.51, "volume_Å3_per_atom": 36.33, "magnetic_order": "none", "formation_energy_with_spin_orbit_eV_per_atom": -0.387, "band_gap_with_spin_orbit_eV": 0.6, "least_direct_gap_with_spin_orbit_eV": 0.72, "dimensions_of_bonding": 3, "is_polar": false, "nearest_neighbours_Å": {"Au–Sn": 2.79, "K–Au": 3.36}, "neighbours": {"K1": "2 Au at 3.59 Å, 8 Sn (2 at 3.69, 2 at 3.94 and 4 at 4.11 Å) and 2 K at 4.03 Å [2 more Sn at 4.81 Å]", "K2": "1 Au at 3.36 Å, 8 Sn at 3.67 to 3.97 Å and 3 K (1 at 4.03 and 2 at 4.15 Å)", "Au": "4 Sn (2 at 2.79 and 2 at 2.81 Å) and 4 K (2 at 3.36 and 2 at 3.59 Å)", "Sn1": "1 Au at 2.79 Å, 3 Sn (2 at 2.94 and 1 at 3.11 Å) and 6 K at 3.67 to 4.11 Å [1 more K at 4.81 Å]", "Sn2": "1 Au at 2.81 Å, 3 Sn (2 at 2.94 and 1 at 3.14 Å) and 6 K at 3.69 to 3.94 Å [1 more Sn at 3.86 Å]"}, "lowest_mixture_of_other_formulas": [{"formula": "K2AuSn3", "space_group": "P6_3/mmc", "share_of_atoms": 0.75, "formation_energy_eV_per_atom": -0.335, "structure_is_by_analogy": true}, {"formula": "KSn", "space_group": "I4_1/acd", "share_of_atoms": 0.25, "formation_energy_eV_per_atom": -0.374, "structure_is_from": "the Materials Project"}], "energy_above_that_mixture_meV_per_atom": -42}, "notes_on_the_results": {"notes": ["With a gap as narrow as this crystal's, r²SCAN can put the wrong valley lowest, as it does in Ge.", "The relaxed crystal is itself among the listed phases, one from the Materials Project, and the Materials Project or the COD lists a sample in its space group.", "No moments survive from a start with parallel spins.", "The band gap is indirect, from the zone-boundary point k = (0.5, 0.5, 0.5) to the zone-boundary point k = (0.5, 0.5, 0). The least direct gap lies at the zone-boundary point k = (0.5, 0.5, 0). Here k is in the reciprocal axes of the conventional cell."]}, "run_times": {"relaxation_and_ground_state": ["r²SCAN single point, 3 runs (16 atoms): from 15 s (24 k-points) to 28 s (18 k-points, spin-polarised) on 4 vCPUs (AMD EPYC), summing to 70 s.", "r²SCAN relaxation, 2 runs (16 atoms): 22 s (36 k-points, 7 steps) and 27 s (64 k-points, 4 steps) on 16 vCPUs (AMD EPYC).", "r²SCAN single point with band energies, 2 runs (16 atoms, 48 k-points): 14 s (bands at 36 k-points) and 26 s (bands at 70 k-points) on 16 vCPUs (AMD EPYC).", "r²SCAN+SOC single point with band energies (16 atoms, 24 k-points, bands at 9 k-points): 28 s on 16 vCPUs (AMD EPYC).", "Together these used 36 vCPU-minutes."]}}